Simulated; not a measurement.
{"formula": "C5H4CaN2O5", "space_group": "P2_1/c", "property": "relaxed structure and formation energy", "method": {"name": "r²SCAN+rVV10", "program": "dft", "known_error": "On molecular and organic crystals with hydrogen in our tests, none with a Hubbard U, it put 14 formation energies 0.1 eV per atom below their measured enthalpies, and made volumes 5% too small, on average. Its competing phases and elements may have used any of our builds. Put on one zero, their energies agreed within 0.13 meV per atom in nine of ten, but about one magnetic run in fifty ended in another state."}, "notes": ["The hull is built from a list of measured and predicted phases of these elements, in the same method. Most of those were relaxed by a learned potential and then loosely by DFT, which in a few left the potential's cell as it was.", "The formation energy leaves out zero-point energy, which matters with so much hydrogen, and in our tests those of compounds rich in N–H bonds lay 0.06 to 0.19 eV per atom below their measured enthalpies.", "An organic compound can lie far above the hull and still keep, since its bonds change only over high barriers.", "The groups are judged by their atoms' distances, and leave out bonds to metals.", "A label such as C1 counts that element's sites, in the structure's order.", "The formation energy is relative to fcc Ca, graphite, O₂ molecules, N₂ molecules and H₂ molecules.", "Our list of phases has no other structure of this formula, so none was compared.", "The gap in r²SCAN+rVV10 is typically 20 to 30% too narrow, by our tests."], "structure": {"cell": {"a": 6.302, "b": 9.731, "c": 11.205, "beta": 109.73}, "sites": [["Ca", "4e", 0.0862, 0.054, 0.1728], ["C", "4e", 0.0967, 0.231, 0.9083], ["C", "4e", 0.1952, 0.1385, 0.4712], ["C", "4e", 0.2371, 0.5812, 0.9705], ["C", "4e", 0.323, 0.1, 0.5943], ["C", "4e", 0.4467, 0.1727, 0.7128], ["O", "4e", 0.0321, 0.2279, 0.7893], ["O", "4e", 0.0729, 0.1306, 0.975], ["O", "4e", 0.3113, 0.6028, 0.4244], ["O", "4e", 0.4182, 0.1979, 0.2151], ["O", "4e", 0.422, 0.6034, 0.6979], ["N", "4e", 0.147, 0.0238, 0.396], ["N", "4e", 0.3447, 0.5397, 0.0892], ["H", "4e", 0.2283, 0.6872, 0.9409], ["H", "4e", 0.381, 0.6011, 0.5163], ["H", "4e", 0.4282, 0.6217, 0.3878], ["H", "4e", 0.4291, 0.6038, 0.1649]], "relaxed_in": "r²SCAN+rVV10", "before_relaxation": {"source": "a measured one from the Crystallography Open Database", "space_group": "P2_1/c", "cell": {"a": 6.475, "b": 9.763, "c": 11.359, "beta": 110.69}, "sites": [["Ca", "4e", 0.09, 0.053, 0.1736], ["C", "4e", 0.0955, 0.2288, 0.91], ["C", "4e", 0.1942, 0.1401, 0.4718], ["C", "4e", 0.2375, 0.5783, 0.9687], ["C", "4e", 0.3201, 0.101, 0.5932], ["C", "4e", 0.4439, 0.1727, 0.7131], ["O", "4e", 0.0345, 0.2231, 0.7928], ["O", "4e", 0.0694, 0.1309, 0.9767], ["O", "4e", 0.3047, 0.6008, 0.4197], ["O", "4e", 0.4125, 0.1996, 0.2176], ["O", "4e", 0.4235, 0.6027, 0.701], ["N", "4e", 0.1465, 0.0262, 0.3947], ["N", "4e", 0.3435, 0.5386, 0.0871], ["H", "4e", 0.2286, 0.6687, 0.9414], ["H", "4e", 0.3735, 0.5845, 0.4972], ["H", "4e", 0.3983, 0.6114, 0.3836], ["H", "4e", 0.4143, 0.5911, 0.149]]}}, "values": {"formation_energy_eV_per_atom": -1.014, "energy_above_hull_meV_per_atom": 121, "cohesive_energy_eV_per_atom": 5.36, "band_gap_eV": 2.95, "gap_is_direct": true, "least_direct_gap_eV": 2.95, "density_g_per_cm3": 2.18, "volume_Å3_per_atom": 9.51, "magnetic_order": "none", "covalent_groups_of_non_metals_per_formula_unit": {"C5H2N2O4": 1, "H2O": 1}, "dimensions_of_bonding": 3, "is_polar": false, "nearest_neighbours_Å": {"O–H": 0.97, "N–H": 1.04, "C–H": 1.08, "C–O": 1.26, "C–N": 1.32, "Ca–O": 2.31}, "neighbours": {"Ca": "7 O (6 at 2.31 to 2.57 and 1 at 2.91 Å) and 1 N at 2.42 Å", "C1 and C5": "2 O at 1.26 to 1.27 Å (123 to 125° apart) and 1 C at 1.47 to 1.48 Å", "C2 and C4": "1 N at 1.37 Å and 2 C at 1.39 to 1.48 Å", "C3": "1 H at 1.08 Å and 2 N at 1.32 and 1.34 Å (N–C–N 111°)", "O1": "1 C at 1.26 Å and 2 Ca at 2.57 and 2.91 Å", "O2": "1 C at 1.27 Å and 2 Ca at 2.31 and 2.42 Å", "O3": "2 H at 0.97 Å (108° apart) and 1 Ca at 2.42 Å", "O4 and O5": "1 C at 1.26 to 1.27 Å and 1 Ca at 2.43 to 2.55 Å", "N1": "2 C at 1.32 and 1.37 Å (106° apart) and 1 Ca at 2.42 Å", "N2": "1 H at 1.04 Å and 2 C at 1.34 and 1.37 Å (C–N–C 108°)", "H1": "1 C at 1.08 Å", "H2 and H3": "1 O at 0.97 Å, facing 1 O at 1.89 to 1.96 Å (O–H···O 161 to 162°)", "H4": "1 N at 1.04 Å, facing 1 O at 1.64 Å (N–H···O 175°)"}, "shortest_distances_of_other_pairs_Å": {"Ca–C": 3.02, "Ca–Ca": 3.8}, "lowest_mixture_of_other_formulas": [{"formula": "CaCO3", "space_group": "Pnma", "share_of_atoms": 0.294, "formation_energy_eV_per_atom": -2.484, "structure_is_from": "the Materials Project"}, {"formula": "NH4HCO3", "space_group": "Pccn", "share_of_atoms": 0.294, "formation_energy_eV_per_atom": -0.965, "structure_is_from": "the Materials Project"}, {"formula": "C", "share_of_atoms": 0.191}, {"formula": "NH4CH2O2N", "space_group": "Ibam", "share_of_atoms": 0.162, "formation_energy_eV_per_atom": -0.731, "structure_is_from": "the Materials Project"}, {"formula": "N2", "space_group": "P4_2/mnm", "share_of_atoms": 0.059, "formation_energy_eV_per_atom": -0.047, "structure_is_from": "the Materials Project"}], "energy_above_that_mixture_meV_per_atom": 121}, "measured": ["Measured at 295 K: a = 6.475 Å, b = 9.763 Å, c = 11.359 Å and β = 110.69° (Chang et al., Acta Crystallographica E, 2010; COD 2227822). The relaxed volume is 3.7% smaller. In the measured cell, the relaxed fractional coordinates put every atom but H within 0.06 Å of its measured place, and every H within 0.27 Å. A measured place of H is often rough, above all where it was found with X-rays, which hardly see H and put it too near the atom that it is bonded to.", "Measured: volume 9.88 Å³/atom (295 K, diffraction)."], "notes_on_the_results": {"notes": ["DFT reaches this structure both by itself and after a learned potential has taken the relaxation's first steps. No distortion of lower symmetry was looked for, except any that an order of spins or orbitals brings, so the crystal may be unstable against one.", "Through its 7 O and 1 N, Ca shares an edge with 1 Ca, and corners with 2 Ca. That count leaves out C.", "The relaxed crystal is itself among the listed phases, and the Materials Project or the COD lists a sample in its space group.", "No moments survive from a start with parallel spins.", "The band gap is direct, at Γ. The conduction bands are as low at a point near k = (0.2, 0, 0.07), to within 0.01 eV. Here k is in the reciprocal axes of the conventional cell."]}, "run_times": {"relaxation_and_ground_state": ["The learned potential PET-MAD, first guess at the structure, which DFT may not use (68 atoms): 33 s on 4 vCPUs (Intel Xeon).", "r²SCAN+rVV10 single point, 3 runs (68 atoms): from 20 s (16 k-points, spin-polarised) to 28 s (60 k-points) on 16 vCPUs (AMD EPYC), summing to 69 s.", "r²SCAN+rVV10 relaxation, 2 runs (68 atoms): 14 s (12 k-points, 9 steps) and 30 s (16 k-points, 10 steps) on 16 vCPUs (AMD EPYC).", "r²SCAN+rVV10 single point with band energies, 3 runs (68 atoms, 16 k-points): from 18 s (bands at 10 k-points) to 31 s (bands at 57 k-points) on 16 vCPUs (AMD EPYC), summing to 71 s.", "Together these used 51 vCPU-minutes."]}}